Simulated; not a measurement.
{"formula": "Nd3Ni6Ga2", "space_group": "Im-3m", "property": "orbital make-up of the electronic states", "method": {"name": "r²SCAN, with Löwdin's projections of the states", "program": "our DFT code", "known_error": "In our tests on 61 crystals, our DFT code and VASP agreed within 0.05 eV on a centre and 1 point on a share nine times in ten, but another choice of orbitals often changes a share by 10 to 60% of itself, and typically moves a centre by 0.1 eV, or by 0.3 for an early metal's d and 0.7 for a metal's p."}, "notes": ["Our DFT code projects the states on free atoms' orbitals, made orthogonal by Löwdin's method, and our own script averages over energy, so counts and shares are approximate.", "A shell's centre is the mean energy of the middle 80% of its filled states, over all its element's atoms, and its marks are the means around their 10% and 90% points. Its count includes its share of the bonds, so a formally empty shell has one too.", "Energies are from the Fermi level, and states are counted down to −12 eV, or −17 for Nd 5d, Ga 4s and Ga 4p. A shell may have gaps between its marks, so its centre is a mean and needn't be a level. Weight in a distant band can pull a mark far out, and the centre too.", "Densities of states are of both spins, and are converged to about 5%, except beside narrow peaks and in dips. Those at the Fermi level are averaged over about 0.1 eV, so beside a steep edge they take in its tail.", "The rest of the states lies in shells that aren't named, such as most elements' outer s, or in no orbital, as between the atoms. Most metals' empty p shells aren't projected on, so their neighbours' counts and shares take in part of that weight.", "The d shell of Nd is wide enough to take in part of the neighbours' states, so its weight in the filled states and at the Fermi level can be too high.", "The remaining notes are on the crystal's structure and ground state.", "Nd is calculated as trivalent, with its 4f electrons held in the core, so their moment and levels are left out. Its PAW file is pslibrary's, regenerated with an added f projector that was set by agreement with VASP."], "structure": {"cell": {"a": 8.999}, "sites": [["Nd", "12e", 0.2915, 0, 0], ["Ni", "24h", 0, 0.3345, 0.3345], ["Ga", "8c", 0.25, 0.25, 0.25]], "relaxed_in": "r²SCAN", "starting_structure": "a calculated one from the Materials Project"}, "values": {"filled_shells": {"Nd 5d": {"electrons_per_atom": 2.5, "centre_eV": -2.43, "lower_mark_eV": -5.5, "upper_mark_eV": -0.4}, "Ni 3d": {"electrons_per_atom": 8.9, "centre_eV": -1.96, "lower_mark_eV": -3.2, "upper_mark_eV": -1.0}, "Ga 4s": {"electrons_per_atom": 1.2, "centre_eV": -7.22, "lower_mark_eV": -8.3, "upper_mark_eV": -3.1}, "Ga 4p": {"electrons_per_atom": 2.4, "centre_eV": -3.04, "lower_mark_eV": -5.1, "upper_mark_eV": -0.6}}, "states_at_the_fermi_level_per_eV_per_atom": 0.73, "mean_states_per_eV_per_atom_in_ranges_from_the_fermi_level": {"−1.5 to 0 eV": 1.3, "−0.3 to 0 eV": 0.44, "0 to 0.3 eV": 0.63, "0 to 1.5 eV": 0.6}, "shares_at_the_fermi_level_percent": {"Ni 3d": 37, "Nd 5d": 33, "Ga 4p": 20, "Ga 4s": 1, "the rest": 9}, "states_at_the_fermi_level_per_eV_per_atom_of_its_element": {"Nd 5d": 0.9, "Ni 3d": 0.49, "Ga 4s": 0.034, "Ga 4p": 0.82}}, "ground_state": {"method": "r²SCAN", "program": "our DFT code", "energy_above_hull_meV_per_atom": 15, "magnetic_order_without_4f_moments": "none"}, "notes_on_the_results": {"notes": ["Within 1.5 eV of the Fermi level the density of states, per eV and atom and averaged over about 0.1 eV, is highest (3.11) at −1.30 eV. Within 1.5 eV of the Fermi level it is lowest (0.20) at +1.15 eV."]}, "run_times": {"this_property": ["Our DFT code, r²SCAN single point with density of states (22 atoms, 6×6×6 k-mesh, 11×11×11 k-mesh for the density of states): 36 s on 16 vCPUs (AMD EPYC)."]}}